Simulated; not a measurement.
{"formula": "CsAgCaCl4", "space_group": "P2_1/m", "property": "refractive index and optical absorption", "method": {"name": "r²SCAN+rVV10 by independent particles, moved to HSE06's gap, without excitons, local fields, phonons or spin–orbit coupling", "program": "dft", "known_error": "In our tests on 54 crystals with direct gaps over 1.2 eV, it missed the refractive index measured below the gap by 3% on average, while Abbe numbers were about a quarter too high, and absorption near the edge was often only half the measured."}, "notes": ["The onsets rest on HSE06's gap, which is too narrow in such halides, and leave out excitons, which lower a real edge and so take back part of that error. In our tests on five, that gap lay from 1.5 eV under the measured edge of absorption to 0.3 above it.", "The remaining notes are on the crystal's structure and ground state.", "r²SCAN+rVV10 puts Cu's and Ag's filled d levels too high, so such a compound's gap is typically 1 to 2 eV too narrow, and can close."], "values": {"refractive_index_at_long_wavelengths": 1.72, "electronic_permittivity": 2.95, "refractive_index_at_589_nm": 1.74, "refractive_index_at_589_nm_by_polarisation": {"along b": 1.72, "at 25° from c": 1.75, "at 32° from a": 1.76}, "birefringence_at_long_wavelengths": 0.042, "birefringence_at_589_nm": 0.045, "abbe_number": 42, "onset_of_direct_absorption_at_1_per_μm_eV": 5.18, "onset_above_band_gap_eV": 0.22, "onset_of_direct_absorption_at_10_per_μm_eV": 6.21, "direct_absorption_at_589_nm_per_μm": 0, "efficiency_of_an_ideal_solar_cell_0.5_μm_thick_by_direct_absorption_percent": 0.0}, "structure": {"cell": {"a": 6.822, "b": 6.967, "c": 8.64, "beta": 96.64}, "sites": [["Cs", "2e", 0.2031, 0.25, 0.0513], ["Ag", "2e", 0.3612, 0.25, 0.6704], ["Ca", "2e", 0.8243, 0.25, 0.5474], ["Cl", "2e", 0.4571, 0.25, 0.3977], ["Cl", "2e", 0.6842, 0.25, 0.8441], ["Cl", "4f", 0.0881, 0.508, 0.6958]], "relaxed_in": "r²SCAN+rVV10", "starting_structure": "a calculated one from the Alexandria database"}, "ground_state": {"method": "r²SCAN+rVV10", "program": "dft", "energy_above_hull_meV_per_atom": 77, "magnetic_order": "none"}, "notes_on_the_results": {"notes": ["Every transition is moved up by 0.99 eV, which makes the least direct gap 5.02 eV, as in HSE06. The band gap in HSE06 is 4.97 eV, and without phonons nothing is absorbed between the two.", "The transition across r²SCAN+rVV10's least direct gap, at Γ, is forbidden or nearly so: its Kane energy 2|p|²/m is under 0.01 eV. The first transition at that point whose mean Kane energy is 1 eV or more lies 0.12 eV higher.", "Some polarisation reaches 1 per μm at 5.14 eV, and at 5.41 eV all of them do, a spread of 0.27 eV. The first polarisation lies perpendicular to the ab plane and the last at 3° from a, 87° apart.", "Up to 12 eV, the mean ε₂, smoothed by 0.1 eV, has peaks of 2.0 at 7.2 eV and 4.5 at 8.9 eV."]}, "run_times": {"this_property": ["HSE06 single point with band energies (14 atoms, 18 k-points, bands at 6 k-points): 37 s on 16 vCPUs (Intel Xeon).", "r²SCAN+rVV10 single point with independent-particle optics (14 atoms, 40 k-points, 148 bands, k·p interpolation between the k-points): 2.1 min on 4 vCPUs (Intel Xeon).", "r²SCAN+rVV10 single point with independent-particle optics (14 atoms, 40 k-points, 1 k-point for the optics, 46 empty bands): 56 s on 4 vCPUs (Intel Xeon).", "Together these used 22 vCPU-minutes."]}}